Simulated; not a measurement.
{"property": "XPS core-level shifts at a defect", "host": "zinc-blende ZnSe", "formula": "ZnSe", "space_group": "F-43m", "defect": "Al on a site of Zn next to a vacancy of Zn", "symbol": "Al_Zn–v_Zn(-1)", "charge": -1, "series": ["Core-level shifts of Al in zinc-blende ZnSe", "Core-level shifts of the host's atoms around a guest on a site of Zn next to a vacancy of Zn in zinc-blende ZnSe"], "method": "Every value is calculated by DFT, and not measured, in the plane-wave PAW program VASP 6.6.1. The cell has 216 sites, on a lattice from r²SCAN in our DFT code, with one mean-value k-point, a cutoff of 320 eV, a finer grid for the density than usual and the PAW files Al_GW, Se_GW and Zn. The start is the lowest state of this charge in an earlier search of many sites, shapes and spins, in r²SCAN and HSE06. Its relaxation is in the meta-GGA r²SCAN, as a closed shell. That state's bonds, charges and core levels are used to choose at most three atoms, within 5.5 Å of the defect. On that structure, r²SCAN, the screened hybrid HSE06 and the GGA PBEsol give each one's binding energy as the difference of two total energies (ΔSCF), without and with a whole core hole. Its electron leaves the cell, the valence electrons relax, and the atoms and the other core electrons are held. The hole has no spin, and there is no spin–orbit coupling. Such an energy holds a constant of the PAW file, so only its shift is given, from a reference in the same supercell. Our own code aligns each cell with the perfect one by its far atoms' core levels, and takes out the potential of a charged defect's images, as Kumagai and Oba's point charges (Phys. Rev. B 89, 195205) in the crystal's calculated static permittivity. Bader charges are from critic2, with the smooth valence density summed in the whole density's basins, so they can differ from all-electron ones. The warm-ups start from neutral atoms' density, which in a charged cell draws a harmless warning from VASP's mixer (BRMIX).", "definitions": "A positive shift is to a higher binding energy. It's that between two peaks of one sample, with one Fermi level, in the limit of few defects. A defect that moves the Fermi level also moves all the peaks together, which isn't counted. A charged defect's own potential is counted, with no screening by free carriers or by a nearby defect of the other sign. The initial-state part is from the Kohn–Sham core level in the ground state, and the screening part is the rest, which is negative where the electrons screen the hole better than at the reference. The final state is the one that an SCF with a closed shell reached, and there are no satellites, widths or intensities. Few atoms lie beside a dilute defect, so a shift doesn't show that its peak could be seen. A small v is a vacancy.", "lab_check": "This method missed its lab check, whose mark was a mean miss of 25%. On 36 shifts of a host's atom with one or two known bonds changed, r²SCAN's mean miss was 0.63 eV, or 56% of the measured shifts' mean size (59% in HSE06 and 52% in PBEsol). Of the 34 that were measured at 0.3 eV or more, it gave 33 the right sign and 1 almost no shift, but it gave the smaller shift of Si–H in silicon the wrong sign. All are lines of O, C, Si, Ge or As, so no metal's line was checked, and none was measured at a lone defect in a bulk crystal. They are of the same bond at a surface, at an interface or in a film, where its strain, screening and charge differ. Our shift was too large in 13 of the 14 where our defect was charged (mostly O–H), and too small in 15 of the 22 where it was neutral. On 6 shifts between two forms of a guest, mostly in heavily doped or implanted samples, r²SCAN's mean miss was 2.55 eV (89%), with every sign right. Most of that miss is from two shifts in SiO₂ between forms of opposite charge, which it made about 2.5 times too large.", "known_error": "In our tests in r²SCAN, a cell about twice as large moved 35 shifts at 16 charged defects by a mean 0.02 eV (1.5% of their mean size) and at most 0.08, and 12 shifts at 6 neutral ones by a mean 0.04 eV (6%) and at most 0.15, at a deep defect in silicon. A cutoff of 600 eV with harder PAW files for the light elements moved 20 shifts by a mean 0.01 eV (0.7%). Like atoms' core levels in the perfect cells differ by up to 0.04 eV, and mostly by under 0.01, so a shift of under 0.1 eV means little. Searching 61 defects again, with three times the random moves, found a lower state at 7 of their 183 stable charges (4%).", "notes": ["In our tests on a few gas molecules, the frozen core of this PAW file for Al put two Al 2p shifts a mean 0.15 eV (12%) off all-electron ΔSCF's in PySCF."], "lines": [{"line": "Al 2p", "atom": "Al1", "which": "the defect's own Al", "neighbours_in_r²SCAN": "4 Se at 2.35 to 2.43 Å", "Bader_charge_in_r²SCAN_e": 2.16, "against": "the line of Al_Zn(+1) in the same crystal", "shift_eV": {"r²SCAN": -0.8, "HSE06": -0.81, "PBEsol": -0.75}, "agreement_between_methods": "The three methods agree on the sign. They span 0.06 eV, or 8% of their mean size.", "parts_in_r²SCAN_eV": {"initial_state": -0.81, "screening": 0.01}, "alignment_and_images_included_in_r²SCAN_eV": -0.51, "reference_sites_in_r²SCAN": [{"neighbours": "4 Se at 2.41 Å", "Bader_charge_e": 2.17}]}, {"line": "Se 3d", "atom": "Se5", "which": "the Se whose bonds the defect changes most, or one of several such, which is on or near a site of its own, 2.4 Å from the nearest part of the defect", "neighbours_in_r²SCAN": "1 Al at 2.35 Å and 2 Zn at 2.44 Å", "Bader_charge_in_r²SCAN_e": -1.04, "against": "the line of Se in the perfect crystal", "shift_eV": {"r²SCAN": -0.55, "HSE06": -0.56, "PBEsol": -0.52}, "agreement_between_methods": "The three methods agree on the sign. They span 0.04 eV, or 7% of their mean size.", "parts_in_r²SCAN_eV": {"initial_state": -0.65, "screening": 0.1}, "alignment_and_images_included_in_r²SCAN_eV": -0.25, "reference_sites_in_r²SCAN": [{"neighbours": "4 Zn at 2.45 Å", "Bader_charge_e": -0.8}]}, {"line": "Se 3d", "atom": "Se4", "which": "of the Se at and around the defect, the one with the largest initial-state shift, which is on or near a site of its own, 2.3 Å from the nearest part of the defect", "neighbours_in_r²SCAN": "3 Zn at 2.38 to 2.39 Å", "Bader_charge_in_r²SCAN_e": -0.74, "against": "the line of Se in the perfect crystal", "shift_eV": {"r²SCAN": -1.09, "HSE06": -1.13, "PBEsol": -1.0}, "agreement_between_methods": "The three methods agree on the sign. They span 0.13 eV, or 12% of their mean size.", "parts_in_r²SCAN_eV": {"initial_state": -1.12, "screening": 0.03}, "alignment_and_images_included_in_r²SCAN_eV": -0.24, "reference_sites_in_r²SCAN": [{"neighbours": "4 Zn at 2.45 Å", "Bader_charge_e": -0.8}]}], "structure_in_r²SCAN": {"shape": "One Al lies on a 4-fold site of Zn, with 4 Se at 2.35 to 2.43 Å. A 4-fold site of Zn is empty, 3.96 Å from the Al.", "largest_force_eV_per_Å": 0.03, "triplet_above_the_closed_shell_at_this_structure_and_k_point_eV": 2.32, "nearest_and_most_shifted_atoms": {"columns": "atom, x, y and z (Å from the defect's middle), Bader charge (e), and initial-state shift (eV; Al 2p, Se 3d and Zn 2p) from its own site in the perfect crystal, or for one of the defect's own atoms from its reference", "rows": ["Al1 0.028 -1.398 -1.398 +2.16 -0.81", "Se2 -1.338 0.086 2.724 -0.73 -1.06", "Se3 -1.341 2.727 0.084 -0.73 -1.06", "Se4 1.296 2.718 2.720 -0.74 -1.12", "Se5 1.282 0.008 0.010 -1.04 -0.65", "Se6 -1.417 -2.808 -0.042 -1.05 -0.01", "Se7 -1.417 -0.042 -2.809 -1.05 +0.00", "Se8 1.364 -2.837 -2.837 -1.05 +0.12", "Zn9 2.744 1.350 -1.402 +0.80 -0.35", "Zn10 2.745 -1.403 1.350 +0.80 -0.35", "Zn11 -2.813 -1.317 1.506 +0.79 -0.41", "Zn12 -2.814 1.505 -1.318 +0.79 -0.41", "Zn13 0.048 4.158 4.159 +0.79 -0.57", "Zn14 -2.788 1.333 4.161 +0.79 -0.55", "Zn15 -2.790 4.162 1.333 +0.79 -0.55", "Zn16 2.729 4.168 1.486 +0.79 -0.56", "Zn17 2.730 1.486 4.169 +0.79 -0.56"]}, "references": {"Al_Zn(+1)": "One Al lies on a 4-fold site of Zn, with 4 Se at 2.41 Å."}, "primitive_cell_Å": ["2.8333 -2.8333 0.0000", "-2.8333 0.0000 -2.8333", "2.8333 2.8333 0.0000"], "supercell_matrix": [[-3, 0, 3], [-3, 0, -3], [-3, -6, -3]], "nearest_image_Å": 17}, "run_times": ["r²SCAN relaxation in VASP, with core levels and a triplet's single point, 2 runs (215 to 216 atoms): 2,068 to 2,203 s each on 16 vCPUs (AMD EPYC).", "r²SCAN relaxation of the perfect cell in VASP, with core levels (216 atoms): 1,270 s on 16 vCPUs (AMD EPYC).", "r²SCAN single point in VASP, and its Bader charges in critic2, 3 runs (215 to 216 atoms): 962 to 1,253 s each on 16 vCPUs (AMD EPYC).", "r²SCAN single points without a core hole and with each, in VASP, from a semilocal warm-up, 3 runs (215 to 216 atoms): 1,395 to 4,197 s each on 16 vCPUs (AMD EPYC, Intel Xeon).", "HSE06 single point without a core hole, in VASP, from a semilocal warm-up, 3 runs (215 to 216 atoms): 4,640 to 6,090 s each on 16 vCPUs (AMD EPYC, Intel Xeon).", "HSE06 single point with a core hole, in VASP, from a semilocal warm-up, 5 runs (215 to 216 atoms): 4,157 to 6,546 s each on 16 vCPUs (AMD EPYC, Intel Xeon).", "PBEsol single points without a core hole and with each, in VASP, from a semilocal warm-up, 3 runs (215 to 216 atoms): 960 to 1,702 s each on 16 vCPUs (AMD EPYC, Intel Xeon).", "PBEsol single point without a core hole, in VASP, from a semilocal warm-up (216 atoms): 450 s on 16 vCPUs (AMD EPYC)."]}